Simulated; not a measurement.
{"formula": "BaCaZnP2", "space_group": "Cmc2_1", "property": "large polarons", "method": {"name": "r²SCAN+rVV10, by Fröhlich's model and Feynman's solution of it, from the band masses, the Born charges and the vibrations at Γ, with the response to a field in r²SCAN", "program": "our DFT code", "known_error": "In our tests on six simple semiconductors and halides, the electrons' coupling lay within 20% of the value that follows from measurements in five (listed by Devreese, arXiv:cond-mat/0004497) and was half of it in CuCl (whose measured phonon we took from memory), and holes, edges of d or f bands and compounds of Pb, Bi or Po weren't tested."}, "notes": ["Masses are in electron masses, at the polar phonons' energy from each band edge, and α is the Fröhlich coupling. The model leaves out short-range forces, which can trap a carrier whatever its α.", "Here k is in the reciprocal vectors of the cell that is given."], "caution": "Some of these results are doubtful; see the notes after them.", "structure": {"cell": {"a": 4.205, "b": 16.826, "c": 6.932}, "sites": [["Ba", "4a", 0, 0.2021, 0], ["Ca", "4a", 0, 0.0251, 0.2988], ["Zn", "4a", 0, 0.4114, 0.1404], ["P", "4a", 0, 0.1563, 0.5543], ["P", "4a", 0, 0.446, 0.5078]], "relaxed_in": "r²SCAN+rVV10", "starting_structure": "a calculated one from the Open Quantum Materials Database"}, "values": {"electron_frohlich_coupling": 0.728, "electron_polaron_binding_meV": 24, "electron_polaron_mass_m_e": 0.39, "hole_frohlich_coupling": 0.856, "hole_polaron_binding_meV": 29, "hole_polaron_mass_m_e": 0.7, "mean_longitudinal_polar_phonon_meV": 33}, "ground_state": {"method": "r²SCAN+rVV10", "program": "our DFT code", "energy_above_hull_meV_per_atom": 0, "magnetic_order": "none"}, "repeats": [{"of": "large polarons", "report": ["Large polarons: not repeated. In r²SCAN+rVV10 the least direct gap is only 0.97 eV, and under 1 eV VASP's response needs more k-points than we give it time for."]}], "notes_on_the_results": {"notes": ["ε∞ is 8.85 and ε₀ is 17.1, and 1/ε∞ − 1/ε₀, as a mean over directions, is 0.0543. The longitudinal polar modes that screen most lie between 18 and 40 meV.", "Electrons, at the zone-boundary point k = (0, 1, 0): the conductivity mass is 0.34, and α uses ⟨√m⟩² = 0.41. Summed over the polar modes, α is 0.73, and with a mean phonon of 33 meV the length √(ħ/2mω) is 16.8 Å. The polaron is bound by 24.1 meV, and its mass is 0.39. With the band's anisotropy, the coupling is taken to add to the polaron's mass as α = 0.89 would in a round band. By direction and band, the masses run from about 0.16 to 0.97 or more, so one mass stands for them only roughly.", "Holes, at Γ: the conductivity mass is 0.58, and α uses ⟨√m⟩² = 0.59, over 2 bands. Summed over the polar modes, α is 0.86, and with a mean phonon of 33 meV the length √(ħ/2mω) is 14.0 Å. The polaron is bound by 28.6 meV, and its mass is 0.70. With the band's anisotropy, the coupling is taken to add to the polaron's mass as α = 0.98 would in a round band. By direction and band, the masses run from about 0.12 to 1.6 or more, so one mass stands for them only roughly.", "With so narrow a calculated gap, ε∞ and a light band's mass can be far off, and the polarons' values with them.", "The remaining notes are on the crystal's structure and ground state.", "At its size, the gap in r²SCAN+rVV10 is typically 20 to 40% too narrow, by our tests, and can be under half the real one."]}, "run_times": {"this_property": ["Our DFT code, r²SCAN+rVV10 finite-difference Γ-point phonons with their ground state (10 atoms, 135 k-points): 89 s on 16 vCPUs (AMD EPYC).", "Our DFT code, r²SCAN DFPT permittivity and Born charges with their ground state (10 atoms, 135 k-points, further k-points of its own for the field's response): 64 s on 16 vCPUs (AMD EPYC).", "Our DFT code, r²SCAN+rVV10 single point with band energies, 2 runs (10 atoms, 135 k-points, bands at 56 k-points): 10 to 11 s each on 16 vCPUs (AMD EPYC).", "Together these used 46 vCPU-minutes."]}}